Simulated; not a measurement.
{"formula": "Ba2SrNp3N8", "space_group": "R3m", "property": "Bader charges", "method": {"name": "r²SCAN, with Bader's analysis of the density", "program": "our DFT code", "known_error": "In our tests on over 100 crystals, our DFT code's and VASP's mean charges of an element differed by 0.01 e in the median, and by about 0.3 e at most, in perchlorates, where our DFT code's match a calculation with all the electrons."}, "notes": ["A Bader charge is not an oxidation state: in a salt it's usually smaller, and in an alloy it also counts how the atoms share the space.", "Our own script averages the atoms' charges, and gives any maximum of the density on a bond between two like atoms of a non-metal or metalloid to those atoms.", "The values leave out spin–orbit coupling.", "The remaining notes are on the crystal's structure and ground state.", "A partly filled 5f shell has several states in r²SCAN, and a calculation can end in one that is up to 0.1 eV per atom above the lowest, with another gap and another ranking of the magnetic orders.", "The ground state's moments on neptunium are the spins alone, without the orbital moments that spin–orbit coupling brings. The real moments on neptunium, and their order, may be quite different, or they may vanish.", "r²SCAN puts the filled 5f levels of neptunium too high and the empty ones too low, so the real gap may be much wider than r²SCAN's.", "With spin–orbit coupling a gap in r²SCAN is usually too narrow, so it needn't be nearer the real one than the gap without.", "r²SCAN can choose the wrong magnetic order, or give one to a crystal that really has none."], "caution": "The crystal's structure or ground state is in some doubt; see the notes after the results.", "values": {"mean_charges_e": {"Ba": 1.44, "Sr": 1.53, "Np": 2.32, "N": -1.42}, "mean_basin_volumes_Å3": {"Ba": 28.4, "Sr": 22.4, "Np": 16.0, "N": 17.2}}, "structure": {"cell": {"a": 6.98, "c": 18.826}, "sites": [["Ba", "3a", 0, 0, 0], ["Ba", "3a", 0, 0, 0.3812], ["Sr", "3a", 0, 0, 0.5976], ["Np", "9b", 0.1666, 0.8334, 0.8333], ["N", "3a", 0, 0, 0.2241], ["N", "3a", 0, 0, 0.7754], ["N", "9b", 0.1413, 0.8587, 0.1129], ["N", "9b", 0.1928, 0.8072, 0.5551]], "relaxed_in": "r²SCAN", "starting_structure": "a calculated one from the Alexandria database"}, "ground_state": {"method": "r²SCAN", "program": "our DFT code", "energy_above_hull_meV_per_atom": 79, "magnetic_order": "ferrimagnetic", "kind_of_order_is_decided_in_this_method": false}, "notes_on_the_results": {"notes": ["The remaining notes are on the crystal's structure and ground state.", "The magnetic order is undecided, since the lowest states are too close to rank with confidence."]}, "run_times": {"this_property": ["Our DFT code, r²SCAN single point with Bader charges (14 atoms, 162 k-points, spin-polarised): 73 s on 16 vCPUs (Intel Xeon)."]}}